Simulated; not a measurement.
{"formula": "NiAs2O6", "space_group": "P-31m", "property": "altermagnetism and spin splitting", "method": {"name": "r²SCAN+U (U = 2.4 eV on Ni)", "program": "dft", "known_error": "Its classing of a given order agreed with a second analysis for all 137 antiferromagnets in our tests, so it is as sure as the calculated order and structure."}, "notes": ["In the calculated order, spins are opposed in all of the Ni–Ni pairs at 4.45 Å and in none at 4.77 Å. The real crystal's pattern can be another.", "The remaining notes are on the crystal's structure and ground state.", "In our tests on oxides of divalent Mn or Ni, the gap in r²SCAN with a U was mostly too narrow, by up to 1.8 eV.", "r²SCAN+U can choose the wrong magnetic order, or give one to a crystal that really has none."], "values": {"is_altermagnet": false, "largest_spin_moment_within_a_sphere_μB": 1.75}, "measured": ["Measured: ordered moment 2.11 μB (for Ni).", "Measured: ordered moment 2.11 μB (for Ni, neutron powder diffraction)."], "structure": {"cell": {"a": 4.774, "c": 4.449}, "sites": [["Ni", "1a", 0, 0, 0], ["As", "2d", "1/3", "2/3", 0.5], ["O", "6k", 0.3621, 0, 0.2737]], "relaxed_in": "r²SCAN+U (U = 2.4 eV on Ni)", "starting_structure": "a calculated one from the Materials Project"}, "ground_state": {"method": "r²SCAN+U", "program": "dft", "energy_above_hull_meV_per_atom": 0, "magnetic_order": "antiferromagnetic"}, "notes_on_the_results": {"notes": ["It isn't an altermagnet, since a translation takes one spin's atoms to the other's, which makes the two spins' bands the same at every k-point. None of the orders that were searched is one."]}}